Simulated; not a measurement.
{"formula": "Cu2HgGeTeS3", "space_group": "Cm", "property": "refractive index and optical absorption", "method": {"name": "r²SCAN by independent particles, moved to HSE06's gap, without excitons, local fields, phonons or spin–orbit coupling", "program": "dft", "known_error": "In our tests on 54 crystals with direct gaps over 1.2 eV, it missed the refractive index measured below the gap by 3% on average, while Abbe numbers were about a quarter too high, and absorption near the edge was often only half the measured."}, "notes": ["The onsets share the error of HSE06's gap. In our tests on 80 compounds of Cu or Ag, HSE06 missed the measured gap by 0.35 eV on average, and was usually too narrow.", "The remaining notes are on the crystal's structure and ground state.", "r²SCAN puts Cu's and Ag's filled d levels too high, so such a compound's gap is typically 0.6 to 1.1 eV too narrow, and can close."], "caution": "Some of these results are doubtful; see the notes after them.", "structure": {"cell": {"a": 8.054, "b": 8.013, "c": 6.686, "beta": 125.65}, "sites": [["Cu", "4b", 0, 0.223, 0], ["Hg", "2a", 0.4894, 0, 0.4715], ["Ge", "2a", 0.9614, 0, 0.4617], ["Te", "2a", 0.3535, 0, 0.764], ["S", "2a", 0.8818, 0, 0.7364], ["S", "4b", 0.3461, 0.2755, 0.2049]], "relaxed_in": "r²SCAN", "starting_structure": "a calculated one from the Open Quantum Materials Database"}, "values": {"refractive_index_at_long_wavelengths": 3.17, "electronic_permittivity": 10.1, "refractive_index_at_589_nm": 3.4, "refractive_index_at_589_nm_by_polarisation": {"along b": 3.14, "along a": 3.43, "perpendicular to the ab plane": 3.62}, "birefringence_at_long_wavelengths": 0.154, "birefringence_at_589_nm": 0.479, "abbe_number": null, "onset_of_direct_absorption_at_1_per_μm_eV": 0.88, "onset_above_band_gap_eV": 0.03, "onset_of_direct_absorption_at_10_per_μm_eV": 1.82, "direct_absorption_at_589_nm_per_μm": 13, "efficiency_of_an_ideal_solar_cell_0.5_μm_thick_by_direct_absorption_percent": 26.7}, "ground_state": {"method": "r²SCAN", "program": "dft", "energy_above_hull_meV_per_atom": 73, "magnetic_order": "none"}, "notes_on_the_results": {"notes": ["Every transition is moved up by 0.65 eV, which makes the least direct gap 0.85 eV, as in HSE06. That is also its band gap.", "The transition across r²SCAN's least direct gap, at Γ, is weak: its Kane energy 2|p|²/m is 0.86 eV, as a mean over polarisations. The first transition at that point whose mean Kane energy is 1 eV or more lies 0.05 eV higher.", "Some polarisation reaches 1 per μm at 0.85 eV, and at 1.00 eV all of them do, a spread of 0.15 eV. The first polarisation lies along b and the last at 18° from c, 90° apart.", "Up to 8 eV, the mean ε₂, smoothed, has peaks of 7.3 at 2.6 eV and 9.6 at 4.7 eV.", "Light of 589 nm lies above the direct gap, so the index there is the real part of a complex one, which we haven't tested and which can change fast with the wavelength. The mean index doesn't rise from 656 nm to 486, where it is 3.37 and 3.25, so it has no Abbe number.", "Sunlight (AM1.5G) offers 52.3 mA/cm² above the band gap of 0.85 eV, of which a film 500 nm thick on a mirror, with no reflection at its front, absorbs 51.5. With only the radiative loss of a perfect absorber with that gap, a film's efficiency would be 26.7%. That is as uncertain as the absorption near the edge.", "The shift exceeds the gap that it corrects, so the strength of the absorption near the edge is uncertain. If p, d or f levels of Hg and Te form a band edge, spin–orbit coupling mixes them, which can brighten a weak or forbidden transition, though not one that parity forbids, and can shrink the spread between polarisations.", "Spin–orbit coupling, which is left out, narrows the least direct gap by 0.06 eV, and may move the onsets by as much."]}, "run_times": {"this_property": ["HSE06 single point with band energies, 2 runs (8 atoms, 80 k-points): 27 s (bands at 2 k-points) and 53 s (bands at 5 k-points) on 16 vCPUs (AMD EPYC).", "HSE06 single point (8 atoms, 80 k-points): 52 s on 16 vCPUs (AMD EPYC).", "r²SCAN single point with independent-particle optics, 2 runs (8 atoms, 180 k-points): 46 s (1 k-point for the optics, 11 empty bands) and 10 min (34 empty bands) on 4 vCPUs (AMD EPYC).", "Together these used 78 vCPU-minutes."]}}